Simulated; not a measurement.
{"material": "Cmcm Hf₃AlN(010) on Pm-3m YMg(110)", "family": "joints between two conductors", "design": {"substrate": "YMg", "film": "Hf3AlN", "fit": 1}, "method": "One abrupt interface between two stoichiometric slabs in vacuum, at 0 K, with the film strained to the substrate. Indices are on the axes of each space group's standard setting. Each crystal was relaxed beforehand in r²SCAN+rVV10 in VASP. The learned potential PET-MAD ranked its faces and endings, and with D3 chose the arrangement, and but for magnetic metals and some other magnets set the film's thinning and inner displacements and each slab's far face, which DFT holds as they are. r²SCAN+rVV10 in our DFT code (PAW, 480 eV, dipole correction) relaxed up to 6 Å on each side of the interface, and the same atoms of each slab alone, for up to three pairs of endings. The values are those of the pair with the highest work of separation less the cost of its two cuts, which is the potential's less what the bare slabs gain in DFT.", "check_against_measurements": {"summary": "The works were compared with published values for 30 pairs. The 6 pairs of solid elements, whose values rest on estimated surface energies, were 0.27 J/m² off (root mean square), but the 24 of a metal on a carbide, nitride or boride, mostly measured as liquid drops and then raised by 28% (the median by which the solid metals' calculated surface energies exceed their liquids' measured surface tensions), were 1.3 J/m² too high on average, and their differences hardly beat predicting none (1.15 against 1.26 J/m²). The work functions of 41 faces, nearly all of elements, were 0.31 eV off, and 0.11 eV too low on average. Works between other compounds, and the distance, are unchecked. About a fifth of the library was added after this comparison: most of its magnets, ordered alloys and semimetals, every crystal of over 24 atoms, and those with Pr, Nd or a noble gas.", "properties": {"work of separation": {"bar": "missed, with an error in a change of 1.18 J/m², against a bar of 0.45 and 1.44 for predicting no change", "least_change_taken_as_resolved": "1.45 J/m²"}, "contact potential": {"bar": "missed, with an error in a change of 0.41 eV, against a bar of 0.30 and 0.82 for predicting no change", "least_change_taken_as_resolved": "0.45 eV"}}}, "warnings": ["Nothing tests how far the two crystals would react in time, or whether this interface could be grown. Other faces, endings or oxygen contents can give very different values."], "substrate": {"formula": "YMg", "space_group": "Pm-3m", "lattice_lengths_A": [3.802, 3.802, 3.802], "face": "(110)", "cells_in_the_ending": 1, "outer_planes_before_relaxing": "YMg, YMg at 2.7 Å", "on_the_relaxed_bare_face": "each element's outermost atom lies at a depth of 0.0 Å for Mg and 0.2 Å for Y", "bare_work_function_eV": 3.73}, "film": {"formula": "Hf3AlN", "space_group": "Cmcm", "lattice_lengths_A": [3.295, 11.325, 8.834], "face": "(010)", "cells_in_the_ending": 1, "outer_planes_before_relaxing": "Hf₂, Hf at 1.0 Å, N₂ at 1.5 Å, Hf at 1.9 Å", "on_the_relaxed_bare_face": "each element's outermost atom lies at a depth of 0.0 Å for Hf, 1.3 Å for N and 4.2 Å for Al", "note": "The lattice lengths are the unstrained crystal's, and the bare levels the strained film's.", "bare_work_function_eV": 4.35}, "fit": "5 cells of Hf₃AlN(010) on 7 of YMg(110), with [101] along [1-1-2], in 143.1 Å² and 220 atoms; the film is strained by +0.9% and −2.5% in the plane and +0.8% along its normal", "values": {"work_of_separation_J_per_m2": 2.75, "shortest_distance_across_A": 2.94, "contact_potential_eV": 0.62}, "standard_errors": {}, "definitions": {"work_of_separation_J_per_m2": "The energy to part the interface into two relaxed slabs, with the film still strained.", "shortest_distance_across_A": "The shortest distance between an atom of the substrate and one of the film.", "contact_potential_eV": "The film's work function less the substrate's, on the bare faces that join."}, "search": ["the learned potential PET-MAD, with D3's dispersion, relaxed 30 placings of 3 pairs of endings, and has a work of separation of 2.76 J/m² for this one", "YMg ends, before relaxing and in one cell of its face, in YMg, YMg at 2.7 Å", "Hf₃AlN ends, before relaxing and in one cell of its face, in Hf₂, Hf at 1.0 Å, N₂ at 1.5 Å, Hf at 1.9 Å"], "other_endings": ["in the same DFT with Hf₃AlN ending in Al₂, Hf₂ at 1.4 Å, Hf at 2.4 Å, N₂ at 2.9 Å, which ranks 0.14 J/m² behind: contact potential +0.24 eV and work of separation 2.60 J/m², with a bare work function of 3.97 eV for Hf₃AlN and Al–Mg nearest across (its joined cell's furthest atom, of Y, moved 1.31 Å; less sure, for a rearranged joined cell)", "in the same DFT with Hf₃AlN ending in Al, Hf₂ at 1.4 Å, Hf at 2.4 Å, N₂ at 2.9 Å (the cut goes through a plane of Al₂, and leaves it partly filled, with Al), which ranks 0.32 J/m² behind: contact potential +1.00 eV and work of separation 2.34 J/m², with a bare work function of 4.73 eV for Hf₃AlN and Al–Mg nearest across (its joined cell's furthest atom, of Mg, moved 1.55 Å; less sure, for a rearranged joined cell)"], "bonding": "shortest distance across 2.94 Å (Hf–Mg, the film's atom first); contacts within 1.17 times their covalent radii and 0.7 Å of both atoms' shortest: Hf–Mg 12.6 per nm² at 2.94–3.53 Å, Hf–Y 13.3 per nm² at 3.12–3.84 Å", "structure": {"cell_A": [[-7.605, 5.377, 0.0], [-11.407, -10.755, 0.0], [0.0, 0.0, 43.2]], "symbols": "Y Mg Y Mg Y Mg Y Mg Y Mg Y Mg Y Mg Y Mg Y Mg Y Mg Y Mg Y Mg Y Mg Y Mg Y Mg Y Mg Y Mg Y Mg Y Mg Y Mg Y Mg Y Mg Y Mg Y Mg Y Mg Y Mg Y Mg Y Mg Y Mg Y Mg Y Mg Y Mg Y Mg Y Mg Y Mg Al Al Hf Hf Hf N N Hf Hf Hf Al Al Hf Hf Hf N N Hf Hf Hf Al Al Hf Hf Hf N N Hf Hf Hf Al Al Hf Hf Hf N N Hf Hf Hf Al Al Hf Hf Hf N N Hf Hf Hf Al Al Hf Hf Hf N N Hf Hf Hf Al Al Hf Hf Hf N N Hf Hf Hf Al Al Hf Hf Hf N N Hf Hf Hf Al Al Hf Hf Hf N N Hf Hf Hf Al Al Hf Hf Hf N N Hf Hf Hf Al Al Hf Hf Hf N N Hf Hf Hf Al Al Hf Hf Hf N N Hf Hf Hf Al Al Hf Hf Hf N N Hf Hf Hf Al Al Hf Hf Hf N N Hf Hf Hf Al Al Hf Hf Hf N N Hf Hf Hf", "substrate_atoms": 70, "positions_from_the_learned_potential_A": [[-15.21, -5.39, 7.18], [-13.31, -2.7, 7.02], [-15.21, -2.69, 9.69], [-13.31, -5.38, 9.77], [-15.21, -5.38, 12.4], [-13.31, -2.69, 12.4], [-15.24, -2.62, 15.05], [-13.33, -5.35, 15.01], [-15.4, -5.5, 17.47], [-13.51, -2.58, 17.84], [-11.41, -5.39, 7.18], [-9.51, -2.7, 7.02], [-11.41, -2.69, 9.69], [-9.51, -5.38, 9.77], [-11.41, -5.38, 12.4], [-9.51, -2.69, 12.4], [-11.52, -2.68, 15.02], [-9.63, -5.32, 15.2], [-11.87, -5.34, 17.97], [-9.99, -2.88, 17.65], [-11.41, -0.01, 7.18], [-9.51, 2.68, 7.02], [-3.81, -2.69, 9.69], [-9.51, -0.0, 9.77], [-11.41, 0.0, 12.4], [-9.51, 2.69, 12.4], [-3.69, -2.69, 15.01], [-9.59, -0.04, 15.15], [-11.4, -0.02, 18.12], [-9.32, 2.57, 17.84], [-7.61, -5.39, 7.18], [-5.71, -2.7, 7.02], [-7.61, -2.69, 9.69], [-13.31, -0.0, 9.77], [-7.6, -5.38, 12.4], [-5.7, -2.69, 12.4], [-7.6, -2.69, 15.02], [-13.21, 0.04, 15.15], [-7.62, -4.85, 17.73], [-5.21, -2.52, 17.66], [-7.61, -0.01, 7.18], [-5.71, 2.68, 7.02], [-7.61, 2.69, 9.69], [-5.7, -0.0, 9.77], [-7.6, 0.0, 12.4], [-5.7, 2.69, 12.4], [-7.57, 2.62, 15.05], [-5.58, -0.06, 15.2], [-7.59, -0.55, 17.73], [-6.04, 2.35, 17.95], [-3.8, -0.01, 7.18], [-13.31, -8.08, 7.02], [-3.81, 2.69, 9.69], [-1.9, -0.0, 9.77], [-3.8, 0.0, 12.4], [-13.31, -8.07, 12.4], [-3.77, 2.65, 15.22], [-1.88, -0.02, 15.01], [-3.36, -0.04, 17.96], [-13.31, -8.07, 18.38], [-7.61, 5.37, 7.18], [-9.51, -8.08, 7.02], [-11.41, -8.07, 9.69], [-17.11, -5.38, 9.77], [-11.41, -10.76, 12.4], [-9.51, -8.07, 12.4], [-11.45, -8.03, 15.23], [-17.11, -5.37, 14.85], [-18.84, -5.26, 17.47], [-9.19, -7.73, 17.94], [-3.05, -2.15, 36.18], [-6.85, 0.55, 35.93], [-5.09, -3.34, 34.6], [-9.37, 1.2, 34.6], [-6.47, 2.16, 33.66], [-4.37, 1.61, 33.17], [-8.57, 2.7, 33.18], [-11.41, 0.0, 32.6], [-5.13, 0.1, 31.7], [-8.57, 0.98, 31.7], [-11.03, 1.62, 30.35], [-7.23, -1.07, 30.25], [-4.76, -1.71, 28.9], [-8.93, 2.8, 28.9], [-6.85, 0.54, 27.97], [-4.76, 0.01, 27.44], [-8.94, 1.08, 27.44], [-11.03, 1.62, 26.91], [-5.51, -1.5, 25.98], [-8.95, -0.64, 25.98], [-3.05, -2.13, 24.66], [-6.84, 0.56, 24.59], [-5.12, -3.31, 23.19], [-9.34, 1.22, 23.21], [-6.47, 2.18, 22.36], [-4.41, 1.62, 21.7], [-8.57, 2.7, 21.7], [-11.42, 0.0, 21.3], [-5.38, 0.14, 20.33], [-8.5, 0.96, 20.36], [-11.41, 0.0, 36.18], [-7.61, -2.68, 35.93], [-13.45, -1.19, 34.6], [-10.14, -2.03, 34.6], [-7.23, -1.07, 33.66], [-5.13, -1.61, 33.17], [-9.33, -0.53, 33.18], [-12.17, -3.22, 32.6], [-5.89, -3.12, 31.7], [-9.33, -2.25, 31.7], [-11.79, -1.61, 30.35], [-7.99, -4.3, 30.25], [-5.52, -4.94, 28.9], [-9.7, -0.43, 28.9], [-7.61, -2.68, 27.97], [-5.52, -3.22, 27.44], [-9.7, -2.15, 27.44], [-11.79, -1.61, 26.91], [-6.27, -4.73, 25.98], [-9.71, -3.87, 25.98], [-11.41, 0.01, 24.65], [-7.61, -2.68, 24.61], [-13.48, -1.21, 23.2], [-10.11, -2.06, 23.2], [-7.24, -1.07, 22.4], [-5.18, -1.63, 21.7], [-9.3, -0.53, 21.79], [-12.15, -3.23, 21.04], [-6.08, -3.14, 20.36], [-9.16, -2.23, 20.36], [-12.17, -3.22, 36.18], [-8.37, -5.91, 35.93], [-14.21, -4.42, 34.6], [-10.9, -5.25, 34.6], [-7.99, -4.3, 33.66], [-5.89, -4.84, 33.17], [-10.09, -3.75, 33.18], [-12.93, -6.45, 32.6], [-14.26, -0.97, 31.7], [-10.09, -5.47, 31.7], [-12.55, -4.83, 30.35], [-8.75, -7.53, 30.25], [-13.88, -2.79, 28.9], [-10.46, -3.66, 28.9], [-8.37, -5.91, 27.97], [-13.88, -1.07, 27.44], [-10.46, -5.38, 27.44], [-12.55, -4.83, 26.91], [-14.64, -2.58, 25.98], [-10.47, -7.09, 25.98], [-12.17, -3.25, 24.66], [-8.37, -5.92, 24.59], [-14.23, -4.41, 23.14], [-10.86, -5.26, 23.15], [-7.99, -4.3, 22.4], [-5.93, -4.84, 21.78], [-10.04, -3.74, 21.71], [-12.91, -6.4, 21.09], [-6.73, -6.33, 20.36], [-9.84, -5.51, 20.33], [-12.93, -6.45, 36.18], [-16.74, -3.76, 35.93], [-14.97, -7.64, 34.6], [-11.66, -8.48, 34.6], [-8.75, -7.52, 33.66], [-14.25, -2.69, 33.17], [-10.86, -6.98, 33.18], [-2.29, 1.08, 32.6], [-15.02, -4.2, 31.7], [-10.85, -8.7, 31.7], [-13.31, -8.06, 30.35], [-17.11, -5.37, 30.25], [-14.65, -6.01, 28.9], [-11.22, -6.88, 28.9], [-16.74, -3.76, 27.97], [-14.64, -4.29, 27.44], [-11.22, -8.6, 27.44], [-13.31, -8.06, 26.91], [-15.4, -5.8, 25.98], [-11.23, -10.32, 25.98], [-12.93, -6.45, 24.64], [-16.73, -3.77, 24.58], [-14.99, -7.64, 23.15], [-11.63, -8.49, 23.15], [-8.75, -7.54, 22.36], [-14.27, -2.69, 21.71], [-10.81, -6.99, 21.7], [-2.32, 1.03, 21.09], [-15.18, -4.14, 20.31], [-10.76, -8.71, 20.3], [-2.29, 1.08, 36.18], [-6.09, 3.77, 35.93], [-4.32, -0.12, 34.6], [-1.01, -0.95, 34.6], [-17.12, -5.37, 33.66], [-15.01, -5.92, 33.17], [-11.62, -10.21, 33.18], [-3.05, -2.15, 32.6], [-15.78, -7.42, 31.7], [-7.8, 4.21, 31.7], [-2.66, -0.53, 30.35], [-6.47, 2.15, 30.25], [-4.0, 1.52, 28.9], [-11.98, -10.11, 28.9], [-6.09, 3.77, 27.97], [-15.4, -7.52, 27.44], [-8.18, 4.3, 27.44], [-2.67, -0.53, 26.91], [-4.75, 1.72, 25.98], [-8.19, 2.58, 25.98], [-2.29, 1.08, 24.64], [-6.08, 3.77, 24.58], [-4.36, -0.11, 23.15], [-8.6, 4.42, 23.15], [-17.12, -5.37, 22.35], [-15.04, -5.91, 21.69], [-11.59, -10.21, 21.69], [-3.08, -2.13, 21.03], [-15.87, -7.41, 20.31], [-7.65, 4.15, 20.31]], "relaxed_positions_A": [[-15.21, -5.39, 7.18], [-13.31, -2.7, 7.02], [-15.21, -2.69, 9.69], [-13.31, -5.38, 9.77], [-15.21, -5.38, 12.4], [-13.31, -2.69, 12.4], [-15.24, -2.63, 15.06], [-13.33, -5.34, 15.03], [-15.41, -5.5, 17.49], [-13.49, -2.57, 17.84], [-11.41, -5.39, 7.18], [-9.51, -2.7, 7.02], [-11.41, -2.69, 9.69], [-9.51, -5.38, 9.77], [-11.41, -5.38, 12.4], [-9.51, -2.69, 12.4], [-11.5, -2.67, 15.0], [-9.61, -5.33, 15.21], [-11.83, -5.32, 17.95], [-9.95, -2.86, 17.63], [-11.41, -0.01, 7.18], [-9.51, 2.68, 7.02], [-3.81, -2.69, 9.69], [-9.51, -0.0, 9.77], [-11.41, 0.0, 12.4], [-9.51, 2.69, 12.4], [-3.71, -2.7, 14.99], [-9.57, -0.03, 15.15], [-11.41, -0.01, 18.1], [-9.34, 2.57, 17.83], [-7.61, -5.39, 7.18], [-5.71, -2.7, 7.02], [-7.61, -2.69, 9.69], [-13.31, -0.0, 9.77], [-7.6, -5.38, 12.4], [-5.7, -2.69, 12.4], [-7.61, -2.69, 15.0], [-13.24, 0.03, 15.15], [-7.6, -4.9, 17.72], [-5.26, -2.54, 17.63], [-7.61, -0.01, 7.18], [-5.71, 2.68, 7.02], [-7.61, 2.69, 9.69], [-5.7, -0.0, 9.77], [-7.6, 0.0, 12.4], [-5.7, 2.69, 12.4], [-7.58, 2.64, 15.06], [-5.6, -0.05, 15.21], [-7.61, -0.49, 17.72], [-6.04, 2.34, 17.96], [-3.8, -0.01, 7.18], [-13.31, -8.08, 7.02], [-3.81, 2.69, 9.69], [-1.9, -0.0, 9.77], [-3.8, 0.0, 12.4], [-13.31, -8.07, 12.4], [-3.75, 2.66, 15.23], [-1.88, -0.04, 15.03], [-3.39, -0.06, 17.95], [-13.31, -8.07, 18.38], [-7.61, 5.37, 7.18], [-9.51, -8.08, 7.02], [-11.41, -8.07, 9.69], [-17.11, -5.38, 9.77], [-11.41, -10.76, 12.4], [-9.51, -8.07, 12.4], [-11.46, -8.03, 15.23], [-17.11, -5.37, 14.85], [-18.82, -5.26, 17.49], [-9.18, -7.71, 17.95], [-3.05, -2.15, 36.2], [-6.85, 0.54, 35.95], [-5.09, -3.34, 34.63], [-9.38, 1.2, 34.63], [-6.47, 2.16, 33.68], [-4.37, 1.61, 33.2], [-8.58, 2.7, 33.2], [-11.41, 0.0, 32.62], [-5.13, 0.1, 31.72], [-8.57, 0.98, 31.72], [-11.03, 1.62, 30.37], [-7.23, -1.07, 30.27], [-4.76, -1.71, 28.92], [-8.94, 2.8, 28.93], [-6.85, 0.54, 27.99], [-4.76, 0.01, 27.47], [-8.94, 1.08, 27.47], [-11.03, 1.62, 26.94], [-5.51, -1.5, 26.01], [-8.95, -0.64, 26.01], [-3.05, -2.13, 24.68], [-6.85, 0.56, 24.61], [-5.12, -3.31, 23.22], [-9.33, 1.22, 23.22], [-6.47, 2.17, 22.38], [-4.39, 1.62, 21.74], [-8.57, 2.7, 21.72], [-11.41, 0.0, 21.27], [-5.35, 0.14, 20.37], [-8.49, 0.95, 20.39], [-11.41, 0.0, 36.2], [-7.61, -2.68, 35.95], [-13.45, -1.19, 34.63], [-10.14, -2.03, 34.63], [-7.23, -1.07, 33.68], [-5.13, -1.62, 33.2], [-9.34, -0.53, 33.2], [-12.17, -3.22, 32.62], [-5.9, -3.12, 31.72], [-9.33, -2.25, 31.72], [-11.79, -1.61, 30.37], [-7.99, -4.3, 30.27], [-5.52, -4.94, 28.92], [-9.7, -0.43, 28.93], [-7.61, -2.68, 27.99], [-5.52, -3.22, 27.47], [-9.7, -2.15, 27.47], [-11.79, -1.61, 26.94], [-6.27, -4.73, 26.01], [-9.71, -3.87, 26.01], [-11.41, 0.0, 24.66], [-7.61, -2.69, 24.62], [-13.5, -1.21, 23.22], [-10.1, -2.06, 23.22], [-7.23, -1.06, 22.42], [-5.16, -1.62, 21.73], [-9.31, -0.53, 21.8], [-12.14, -3.25, 21.03], [-6.07, -3.12, 20.39], [-9.15, -2.24, 20.39], [-12.17, -3.22, 36.2], [-8.37, -5.91, 35.95], [-14.21, -4.42, 34.63], [-10.9, -5.25, 34.63], [-7.99, -4.3, 33.68], [-5.89, -4.84, 33.2], [-10.1, -3.75, 33.2], [-12.93, -6.45, 32.62], [-14.26, -0.97, 31.72], [-10.09, -5.47, 31.72], [-12.55, -4.83, 30.37], [-8.75, -7.53, 30.27], [-13.89, -2.79, 28.92], [-10.46, -3.66, 28.93], [-8.37, -5.91, 27.99], [-13.88, -1.07, 27.47], [-10.46, -5.38, 27.47], [-12.55, -4.84, 26.94], [-14.64, -2.58, 26.01], [-10.47, -7.1, 26.01], [-12.18, -3.24, 24.68], [-8.38, -5.93, 24.61], [-14.22, -4.41, 23.16], [-10.86, -5.27, 23.18], [-7.99, -4.31, 22.42], [-5.92, -4.84, 21.8], [-10.06, -3.75, 21.73], [-12.9, -6.39, 21.08], [-6.73, -6.32, 20.39], [-9.87, -5.51, 20.37], [-12.94, -6.45, 36.2], [-16.74, -3.76, 35.95], [-14.97, -7.65, 34.63], [-11.66, -8.48, 34.63], [-8.75, -7.52, 33.68], [-14.25, -2.69, 33.2], [-10.86, -6.98, 33.2], [-2.29, 1.08, 32.62], [-15.02, -4.2, 31.72], [-10.85, -8.7, 31.72], [-13.31, -8.06, 30.37], [-17.11, -5.38, 30.27], [-14.65, -6.01, 28.92], [-11.22, -6.88, 28.93], [-16.74, -3.76, 27.99], [-14.65, -4.29, 27.47], [-11.22, -8.6, 27.47], [-13.31, -8.06, 26.94], [-15.4, -5.8, 26.01], [-11.23, -10.32, 26.01], [-12.93, -6.45, 24.67], [-16.74, -3.76, 24.6], [-15.0, -7.62, 23.18], [-11.63, -8.5, 23.18], [-8.75, -7.54, 22.38], [-14.26, -2.7, 21.72], [-10.83, -6.99, 21.73], [-2.32, 1.02, 21.08], [-15.19, -4.14, 20.34], [-10.77, -8.72, 20.35], [-2.29, 1.08, 36.2], [-6.09, 3.77, 35.95], [-4.33, -0.12, 34.63], [-1.01, -0.95, 34.63], [-17.12, -5.37, 33.68], [-15.01, -5.92, 33.2], [-11.62, -10.21, 33.2], [-3.05, -2.15, 32.62], [-15.78, -7.43, 31.72], [-7.81, 4.21, 31.72], [-2.67, -0.53, 30.37], [-6.47, 2.15, 30.27], [-4.0, 1.52, 28.92], [-11.98, -10.11, 28.93], [-6.09, 3.77, 27.99], [-15.41, -7.52, 27.47], [-8.18, 4.3, 27.47], [-2.67, -0.53, 26.94], [-4.75, 1.72, 26.01], [-8.19, 2.58, 26.01], [-2.29, 1.08, 24.67], [-6.09, 3.77, 24.6], [-4.36, -0.1, 23.18], [-8.6, 4.42, 23.16], [-17.12, -5.37, 22.39], [-15.04, -5.9, 21.72], [-11.59, -10.22, 21.72], [-3.08, -2.12, 21.03], [-15.86, -7.41, 20.35], [-7.63, 4.15, 20.34]], "largest_force_eV_per_A": 0.02}, "run_times": ["structure search with the learned potential PET-MAD and D3 (220 atoms): 372 s on 16 vCPUs (AMD EPYC).", "r²SCAN+rVV10 relaxation of a slab in our DFT code, 7 runs (70 to 220 atoms): 33 to 2,794 s each on 16 vCPUs (Intel Xeon).", "r²SCAN+rVV10 single point of a slab in our DFT code, 3 runs (220 atoms): 507 to 753 s each on 60 vCPUs (Intel Xeon).", "r²SCAN+rVV10 single point of a slab in our DFT code, 4 runs (70 to 150 atoms): 38 to 471 s each on 16 vCPUs (Intel Xeon)."]}